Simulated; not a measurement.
{"formula": "C10H6Cd2O10", "space_group": "C2/c", "property": "spin–orbit splittings at the band edges", "method": {"name": "r²SCAN with spin–orbit coupling", "program": "dft", "known_error": "In our tests on 11 semiconductors with no atom heavier than tellurium, r²SCAN's split-off energies were typically 5% under the measured ones (in Carrier and Wei, arXiv:cond-mat/0403409), while its gaps are usually too narrow, and its spin splittings have had only one test against measurement (Sakano et al., arXiv:1205.3005)."}, "notes": ["The bands, and so the gap, were made self-consistent with spin–orbit coupling, with no atom moved.", "The crystal has an inversion, which with time reversal keeps every level twofold, so no band's spins are split.", "Coordinates of k are in the reciprocal axes of the conventional cell.", "The remaining notes are on the crystal's structure and ground state.", "The gap in r²SCAN+rVV10 is typically 20 to 30% too narrow, by our tests."], "structure": {"cell": {"a": 15.631, "b": 10.52, "c": 7.307, "beta": 112.14}, "sites": [["Cd", "8f", 0.19, 0.0862, 0.4654], ["H", "8f", 0.0301, 0.1509, 0.1223], ["H", "8f", 0.0752, 0.3976, 0.232], ["H", "8f", 0.121, 0.1799, 0.1007], ["C", "8f", 0.0426, 0.487, 0.2414], ["C", "8f", 0.0426, 0.2836, 0.7396], ["C", "8f", 0.0857, 0.3988, 0.7308], ["C", "8f", 0.0899, 0.1592, 0.7396], ["C", "8f", 0.1733, 0.4035, 0.6942], ["O", "8f", 0.0713, 0.0992, 0.5803], ["O", "8f", 0.0911, 0.1878, 0.1973], ["O", "8f", 0.1447, 0.1218, 0.9064], ["O", "8f", 0.1964, 0.3105, 0.6122], ["O", "8f", 0.2206, 0.4951, 0.2334]], "relaxed_in": "r²SCAN+rVV10", "starting_structure": "a measured one from the Crystallography Open Database"}, "values": {"r²SCAN_gap_without_the_coupling_eV": 3.19, "r²SCAN_gap_with_the_coupling_eV": 3.19, "valence_top_at": "near k = (1.08, 0, −0.17)", "conduction_bottom_at": "Γ", "valence_spin_splitting_meV": 0, "valence_spin_splitting_coefficient_α_eV_Å": 0, "conduction_spin_splitting_meV": 0, "conduction_spin_splitting_coefficient_α_eV_Å": 0}, "ground_state": {"method": "r²SCAN+rVV10", "program": "dft", "energy_above_hull_meV_per_atom": 136, "magnetic_order": "none"}, "notes_on_the_results": {"notes": ["Without the coupling, neither edge is a threefold level that lies clear of the other bands, so no split-off energy is given."]}, "run_times": {"this_property": ["r²SCAN single point, 2 runs (56 atoms): 9 s (24 k-points) and 18 s (75 k-points) on 16 vCPUs (AMD EPYC).", "r²SCAN single point with band energies, 2 runs (56 atoms, 24 k-points): 13 s (bands at 16 k-points) and 22 s (bands at 51 k-points) on 16 vCPUs (AMD EPYC).", "r²SCAN+SOC single point with band energies (56 atoms, 24 k-points, with a search for the band edges over many further k-points): 32 s on 16 vCPUs (AMD EPYC).", "Together these used 25 vCPU-minutes."]}}